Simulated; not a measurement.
{"formula": "YFe2Ni", "space_group": "R-3m", "property": "electric field gradients and quadrupole couplings", "method": {"name": "r²SCAN", "program": "our DFT code", "known_error": "In our tests on 74 crystals, none a known magnet or with a U, 83 quadrupole couplings lay typically 10% from the measured ones, but small ones can be far off, and in four salts with nearly degenerate d orbitals Fe's Mössbauer splittings were mostly 1.6 to 3 times too large."}, "notes": ["The gradients are for atoms at rest. Vzz is the tensor's principal value of largest size. A coupling is the size of eQVzz/h, for the isotope's tabulated quadrupole moment Q (Stone, IAEA, INDC(NDS)-0833, 2021). A site's number counts its element's sites in the structure's order.", "The gradients are those of the magnetic state, whose order, uneven filling of the orbitals or slight distortion can give a site a gradient or an asymmetry that the structure's symmetry forbids. Where it makes a site's atoms differ, the largest is given. An NQR line leaves out the hyperfine field of that order, which would split it.", "The remaining notes are on the crystal's structure and ground state.", "r²SCAN puts the magnetic metals Cr, Fe and Co too low in energy beside many of their compounds, so one that has been made can seem unstable, most of all where that element is among its competing phases.", "r²SCAN can give a metal moments that are too large, or that the real one lacks, and can choose the wrong order."], "caution": "Some of these results are doubtful; see the notes after them.", "structure": {"cell": {"a": 5.06, "c": 24.97}, "sites": [["Y", "3a", 0, 0, 0], ["Y", "6c", 0, 0, 0.1419], ["Fe", "18h", 0.1673, 0.8327, 0.2521], ["Ni", "3b", 0, 0, 0.5], ["Ni", "6c", 0, 0, 0.3319]], "relaxed_in": "r²SCAN", "starting_structure": "a calculated one from the Open Quantum Materials Database"}, "values": {"sites": {"Y1": {"Vzz_1e21_V_per_m2": 5.94, "asymmetry": 0.0}, "Y2": {"Vzz_1e21_V_per_m2": -3.63, "asymmetry": 0.0}, "Fe": {"Vzz_1e21_V_per_m2": -5.7, "asymmetry": 0.38}, "Ni1": {"Vzz_1e21_V_per_m2": -2.4, "asymmetry": 0.0, "Vzz_axis": "along c", "isotope": "61Ni", "quadrupole_coupling_size_MHz": 9.41, "highest_NQR_line_MHz": 4.7}, "Ni2": {"Vzz_1e21_V_per_m2": -1.08, "asymmetry": 0.0, "Vzz_axis": "along c", "isotope": "61Ni", "quadrupole_coupling_size_MHz": 4.21, "highest_NQR_line_MHz": 2.11}}}, "ground_state": {"method": "r²SCAN", "program": "our DFT code", "energy_above_hull_meV_per_atom": 98, "magnetic_order": "ferromagnetic"}, "notes_on_the_results": {"notes": ["At Ni2, a coarser mesh of k-points changes the gradient by 6%.", "By Löwdin's projections, Ni1's d orbitals hold 8.77 electrons, and dxy + dx²−y² − (dxz + dyz)/2 − dz² is +0.08, with z along the axis of Vzz; Ni2's d orbitals hold 8.82 electrons, and dxy + dx²−y² − (dxz + dyz)/2 − dz² is +0.15, with z along the axis of Vzz. These counts move charge from anions to cations, so they compare only between sites with like neighbours, and to about 0.03 electron. A positive imbalance makes Vzz more positive, but uneven p orbitals, which aren't counted, often outweigh it.", "The gradient at Ni1 and Ni2 is less sure than the known error says. In our repeats of gradients over 0.3 × 10²¹ V/m² that passed our other checks, our DFT code's and VASP's sizes differed by over a quarter at 17 of 48 sites of Ni and 12 of 44 of Ir, against 4% of all others.", "At Y1, Y2 and Fe, a coarser mesh of k-points may change the gradient by up to a quarter, or by 0.04 × 10²¹ V/m² where it is small."]}, "run_times": {"this_property": ["Our DFT code, r²SCAN single point with electric field gradients, 2 runs (12 atoms, spin-polarised): 34 s (500 k-points) and 74 s (1,323 k-points) on 16 vCPUs (Intel Xeon).", "Our DFT code, r²SCAN single point (12 atoms, 500 k-points, spin-polarised): 22 s on 16 vCPUs (AMD EPYC).", "Together these used 35 vCPU-minutes."]}}